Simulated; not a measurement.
{"formula": "WO3", "space_group": "P2_1/c", "property": "point defect", "of": {"defect": "Y on W's site"}, "method": {"name": "DD-RSH-CAM supercell at one k-point, with the atoms relaxed from where r²SCAN left them after a search in PBEsol, and corrected for its size, with r²SCAN's changes of energy in a larger supercell of 160 atoms", "program": "VASP 6.6.1, with our DFT code for the band gap and the permittivities, and pydefect 0.10.1 for the correction", "known_error": "This sort of defect wasn't checked systematically, but donors' levels deeper than 0.1 eV were 0.4 eV from measured ones on average, and anion vacancies' 0.2 eV; those tests had no larger supercell and no relaxation in the hybrid. This method failed a later check on impurities of many sorts, though it would have passed without the cases in Ge. It missed 6 of 24 measured levels, and we allowed at most a fifth. With each missed one put at a band edge, it was off by 19% of the gap on average, and a guess of mid-gap by 28%. That leaves out 82 more, which it hadn't settled or hadn't been run for. Of the 17 in hosts other than Ge it missed 3, and was off by 14%, against that guess's 25%."}, "notes": ["Charges from +3 to −3 were calculated, in a supercell of 64 atoms whose images lie 10.4 Å apart. There, at one mean-value k-point, away from Γ, VASP relaxed 82 defect structures with PBEsol, and then, with r²SCAN, the best at each charge that the defect held. A relaxation stops, often at its first step in the second functional, once it is predicted to gain under 4 meV more in the first or 8 meV in the second, and that gain is counted. One that runs out of steps may have up to 50 meV left. The size correction (after Kumagai and Oba) uses a static permittivity of 10 to 60 by axis.", "The remaining notes are on the crystal's structure and ground state.", "The gap in r²SCAN is typically 20 to 30% too narrow, by our tests."], "caution": "Some of these results are doubtful; see the notes after them.", "values": {"host_band_gap_eV": 3.97, "stable_charges": null, "transition_levels": [{"charges": "+2/0", "above_valence_band_eV": null, "below_conduction_band_eV": null}, {"charges": "0/-3", "above_valence_band_eV": null, "below_conduction_band_eV": null}]}, "structure": {"cell": {"a": 5.285, "b": 5.193, "c": 7.742, "beta": 91.37}, "sites": [["W", "4e", 0.2458, 0.2351, 0.2139], ["O", "4e", 0.0395, 0.5372, 0.2827], ["O", "4e", 0.2482, 0.1849, 0.4941], ["O", "4e", 0.4687, 0.5315, 0.7173]], "relaxed_in": "r²SCAN", "starting_structure": "a calculated one from the Materials Project"}, "ground_state": {"method": "r²SCAN", "program": "our DFT code", "energy_above_hull_meV_per_atom": 0, "magnetic_order": "none"}, "notes_on_the_results": {"notes": ["VASP then relaxed the perfect cell and seven of the defect's structures in DD-RSH-CAM, on the same lattice. The perfect cell's atoms moved by up to 0.14 Å, which gained 0.66 eV, and the defect's structures were given the same moves beforehand. The valence-band top is the perfect cell's highest level, moved by r²SCAN's step from its k-point to the true top. The gap of 3.97 eV is DD-RSH-CAM's by our DFT code on r²SCAN's structure, plus the 0.03 eV by which relaxing widened it at the cell's k-point. These values leave out spin–orbit coupling, which narrows the ground state's gap by 0.02 eV. DD-RSH-CAM's share of exact exchange falls from 100% at short range to 19% at long range, which is the inverse of the crystal's electronic permittivity, and is half way between at 0.4 Å. Where a band edge is made of d levels whose shell isn't full, DD-RSH-CAM's gap can be far too wide: by 1 to 3 eV in the monoxides from MnO to NiO (Liu et al., 2020, J. Phys.: Condens. Matter 32, 015502). In our tests it is 0.7 eV too wide in TiO₂, whose shell is empty, and in LiCoO₂, whose cobalt has no moment, it is 6.5 eV where HSE06 gives 4.2.", "The study in r²SCAN has these doubts. The closed shell at a charge of −1 came out unstable beside a stable open one, from whose structure it wasn't started. So a lower form or spin of it may have been missed, and its energy and levels aren't settled. The hybrid started only from its structures, so a level beside a charge of −1 isn't settled here either.", "At a charge of +1 it was run only without spin, between two states that have spin. So a lower state there may have been missed, and the level that skips it isn't settled.", "With r²SCAN, VASP also relaxed the states that are stable or nearly so in a larger supercell, of 160 atoms whose images lie 13.9 Å apart, and corrected them likewise. That changed their energies by +0.67 eV at +2, +0.44 eV at +1, +0.17 eV at 0, +0.22 eV at −1, +0.01 eV at −2 and +0.02 eV at −3. DD-RSH-CAM wasn't run in that cell, and its energies at those charges are given the same changes. A still larger cell might move a level by up to as much again, either way.", "As the Fermi level rises through the gap, the defect's charge seems to go from +2 to 0, then −3. (+2/0) isn't settled, and came out 1.41 eV above the valence-band top and 2.55 eV below the conduction-band bottom. It takes more than one electron at once, but there the charge +1 lies 0.01 eV higher, so near that a negative U isn't shown. (0/−3) isn't settled, and came out 2.20 eV above the valence-band top and 1.77 eV below the conduction-band bottom. It takes more than one electron at once (negative U), and there the charge −1 lies 1.05 eV higher and −2 lies 0.27 eV higher.", "Counting from the valence-band top, the study from r²SCAN's energies, in HSE06's gap of 3.1 eV, has (+2/+1) at 0.81 eV; (+1/0) at 0.86 eV; (0/−3) at 1.43 eV. That puts (+2/+1) 2.28 eV, (+1/0) 2.23 eV and (0/−3) 1.65 eV below HSE06's conduction-band bottom. Not all of that study's levels are settled.", "At a charge of −3, it has 6 O at 2.11 to 2.32 Å, where W had 6 O at 1.73 to 2.18 Å. At a charge of 0, with one unpaired electron and 92% of the atoms' spin on two O, it has 6 O at 2.12 to 2.25 Å, where W had 6 O at 1.73 to 2.18 Å, and lies 0.4 Å off the site, and one O atom has moved 1.7 Å off its site, and two O have formed a bond of 1.30 Å. At a charge of +2, with one unpaired electron and 83% of the atoms' spin on two O, it has 5 O at 2.09 to 2.37 Å, where W had 6 O at 1.73 to 2.18 Å (of which 1 O is now 2.86 Å away), and lies 0.4 Å off the site, and one O atom has moved 2.7 Å off its site, and two O have formed a bond of 1.29 Å.", "At a charge of +3 the run of a structure that isn't among the stable ones in r²SCAN didn't finish soundly, and is left out.", "The defect's own relaxation in DD-RSH-CAM gained 0.86 eV at +2, 0.76 eV at +1, 0.16 eV at 0, 0.26 eV at −1, 0.23 eV at −2 and 0.10 eV at −3.", "The following capture's numbers are only for information, and aren't settled, since one of its two states isn't counted as stable. At a charge of −2 the defect can capture an electron from the conduction-band bottom, which frees 2.03 eV. The atoms then move, by 8.2 amu^½ Å in mass-weighted distance, and give 1.92 eV to phonons, so the emission peaks at 0.12 eV. Of that relaxation, 0.43 eV is the correction for the cell's size, mostly for the ions' polarisation beyond it. The motion and its forces are only those within the cell. By the forces that set off that motion, the phonons' mean energy is 56 meV, and so the Huang–Rhys factor is 34. That makes the band 0.77 eV wide at half its height in the cold, and 0.87 eV at 300 K. The two states' parabolas cross 0.00 eV up, which is the classical barrier to capture without light. Any error in DD-RSH-CAM's gap passes into these energies. This capture is at the level (−2/−3), 1.93 eV above the valence-band top and 2.03 eV below the conduction-band bottom. That isn't among the levels above, since the state at a charge of −2 misses being stable by 0.27 eV where it comes nearest. In that state, with one unpaired electron and 79% of the atoms' spin on one O, it has 6 O at 2.11 to 2.28 Å, where W had 6 O at 1.73 to 2.18 Å.", "At a charge of +3 and −1 at least one starting structure didn't settle, or rearranged the whole cell, and is left out.", "At a charge of +2 the larger supercell changed the energy by far more than is usual, so the two cells may have relaxed to different structures, and the energies and levels there are less sure. Only the nearest neighbours are listed, so longer bonds may be left out.", "This defect has no settled list of stable charges in r²SCAN, HSE06 or DD-RSH-CAM, so the functionals aren't compared on those, or on whether it has donor or acceptor levels. Of the levels that can be compared, (+2/+1) differs most: r²SCAN and HSE06 put it 26% and 24% of the way up their gaps, and differ by 2% of the gap. Levels that aren't settled in r²SCAN, HSE06 or DD-RSH-CAM are left out of this comparison, and the functionals may differ more on those. These results aren't independent: each hybrid starts from r²SCAN's structures and spins and tries no other charge, and r²SCAN takes HSE06's band edges."]}, "run_times": {"this_property": ["Our DFT code, r²SCAN DFPT permittivity and Born charges with their ground state (16 atoms, 72 k-points, further k-points of its own for the field's response): 39 s on 16 vCPUs (Intel Xeon).", "Our DFT code, RPA@r²SCAN dielectric matrix at one q-point with its ground state (16 atoms, 4 k-points, 886 empty bands, 150 eV screening cutoff): 13 s on 16 vCPUs (AMD EPYC).", "Our DFT code, DD-RSH-CAM single point (16 atoms, 48 k-points): 74 s on 16 vCPUs (Intel Xeon).", "Our DFT code, DD-RSH-CAM's screened stand-in single point with band energies (16 atoms, 48 k-points, bands at 4 k-points): 93 s on 16 vCPUs (AMD EPYC).", "Our DFT code, r²SCAN single point (16 atoms, 48 k-points): 5 s on 4 vCPUs (AMD EPYC).", "Our DFT code, HSE06 single point with band energies (16 atoms, 48 k-points, bands at 4 k-points): 72 s on 16 vCPUs (Intel Xeon).", "Our DFT code, r²SCAN single point with band energies (16 atoms, 96 k-points, bands at 4 k-points): 7 s on 4 vCPUs (AMD EPYC).", "Our DFT code, r²SCAN DFPT Γ-point phonons, permittivity and Born charges with their ground state (16 atoms, 72 k-points, further k-points of its own for the field's response): 84 s on 16 vCPUs (Intel Xeon).", "pydefect, finite-size charge corrections, 105 runs: 2 to 11 s each on 4 vCPUs (AMD EPYC), summing to 4.4 min.", "Its runs, timed or not, include those on the perfect crystal, and the semilocal search for the defect's structures."]}}